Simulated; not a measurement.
{"formula": "Rb2PtS2", "space_group": "Immm", "property": "surface energy and band edges", "of": {"face": "(0 1 1)", "termination": "Rb, with S at 0.57 Å beneath it as cut"}, "method": {"name": "r²SCAN+rVV10 on a slab, with HSE06 for the band edges that are marked so", "program": "dft", "known_error": "In our tests on ten faces, ionisation energies were on average 0.4 eV off in HSE06 and 0.8 in r²SCAN, and up to 1.1 and 1.7 too low (MgO), and seven faces' affinities 0.3 and 0.4 eV off on average, and up to 0.9 and 1.2; the surface energy is untested."}, "notes": ["The cut breaks 18.1 Rb–S (3.35 Å) bonds per nm², for the two new faces together.", "The slab is bare and stoichiometric. A learned potential (PET-OMat) chose its cut and starting positions, from which r²SCAN+rVV10 relaxed it, with its middle held. A reconstruction may have been missed.", "The values leave out spin–orbit coupling.", "The remaining notes are on the crystal's structure and ground state.", "The gap in r²SCAN+rVV10 is typically 20 to 30% too narrow, by our tests."], "caution": "The crystal's structure or ground state is in some doubt; see the notes after the results.", "values": {"surface_energy_J_per_m2": 0.41, "ionisation_energy_eV": 2.74, "electron_affinity_eV": 1.25, "ionisation_energy_hse06_eV": 3.28, "electron_affinity_hse06_eV": 0.87, "gap_at_face_eV": 1.5, "tensile_surface_stress_averaged_over_directions_N_per_m": 0.5, "outer_atoms_move_out_from_slab_middle_A": {"Rb": -0.09}}, "structure": {"cell": {"a": 3.636, "b": 7.253, "c": 9.773}, "sites": [["Rb", "4i", 0, 0, 0.3083], ["Pt", "2b", 0, 0.5, 0.5], ["S", "4g", 0, 0.2106, 0]], "relaxed_in": "r²SCAN+rVV10", "starting_structure": "a measured one from the Crystallography Open Database", "slab": {"atoms": 20, "thickness_A": 23.3, "surface_cell": {"a": 3.64, "b": 6.35, "gamma": 73.4}}}, "ground_state": {"method": "r²SCAN+rVV10", "program": "dft", "energy_above_hull_meV_per_atom": 0, "magnetic_order": "none"}, "notes_on_the_results": {"notes": ["The remaining notes are on the crystal's structure and ground state.", "Learned potentials relaxed some other structures of this formula and put them higher, and DFT didn't calculate them, so one may still be lower."]}, "run_times": {"this_property": ["The learned potential PET-OMat, first guess at the structure, which DFT may not use (5 atoms): 11 s on 4 vCPUs (AMD EPYC).", "The learned potential PET-OMat, screening and relaxations of candidate slabs, 3 runs (at most 128 atoms): from 26 s (1 face) to 82 s (13 faces) on 16 vCPUs (AMD EPYC), summing to 2.2 min.", "r²SCAN+rVV10 relaxation in a fixed cell, 6 runs (cell with vacuum): from 11 s (15 atoms, 15 k-points, 4 steps) to 24 s (30 atoms, 10 k-points, 5 steps) on 16 vCPUs (AMD EPYC), summing to 88 s.", "r²SCAN+rVV10 single point, 3 runs (cell with vacuum): from 9 s (15 atoms, 36 k-points) to 21 s (30 atoms, 24 k-points) on 16 vCPUs, summing to 44 s.", "r²SCAN+rVV10 single point, 10 runs: from 6 s (5 atoms, 90 k-points) to 22 s (20 atoms, 18 k-points, cell with vacuum) on 4 vCPUs (AMD EPYC), summing to 2.2 min.", "r²SCAN+rVV10 single point with band energies, 3 runs (cell with vacuum): from 18 s (25 atoms, 18 k-points, bands at 26 k-points) to 24 s (30 atoms, 24 k-points, bands at 21 k-points) on 16 vCPUs (AMD EPYC), summing to 65 s.", "r²SCAN+rVV10 single point with band energies, 2 runs (5 atoms, bands at 1 k-point): 5 s (81 k-points) and 6 s (135 k-points) on 4 vCPUs (AMD EPYC).", "HSE06 single point with band energies (5 atoms, 135 k-points, bands at 4 k-points): 15 s on 16 vCPUs (AMD EPYC).", "HSE06 single point, 3 runs (cell with vacuum): from 15 s (15 atoms, 8 k-points) to 38 s (20 atoms, 10 k-points) on 16 vCPUs (AMD EPYC), summing to 73 s.", "Together these used 2.0 vCPU-hours.", "These runs were for 3 cuts of its faces together."]}}